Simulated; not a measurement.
{"film": "amorphous In–Ga–Zn oxide (In:Ga:Zn = 1:4:1)", "defect": "one added H", "method": "Plane-wave PAW DFT in VASP 6.6.1, with the potentials In_d, Ga_d_GW, Zn, O and H, at 450 eV, in a periodic amorphous cell of about 72 metal atoms, made self-consistent at the one k-point (¼, ¼, ¼). Each run begins with a rough one in PBEsol, which in a charged cell gives a BRMIX warning, as it starts from neutral atoms. Every run is a single point at a structure that r²SCAN relaxed in our DFT code, in a cell that a learned potential had quenched. A defect's structure is a minimum from a search about one site. It needn't be the lowest there, nor its charge the stable one. The cell has one defect for about 100 O, and a uniform background cancels any charge. Its O are matched to the perfect film's by the least movement, which also names any vacant site, and a distance from the defect is from the nearest of that site and its H. r²SCAN and LAK are meta-GGAs, and HSE06 is a screened hybrid. A quadrupole coupling, as NMR sees it, is C_Q = eQV_zz/h, where V_zz is the largest principal value in size of the electric field gradient at the nucleus, with the atoms at rest and no spin. η is that tensor's asymmetry, from 0 to 1, and near 1 the sign of C_Q means little. Q is 2.85783 for ²H, −25.58 for ¹⁷O, 772 for ¹¹⁵In, 107 for ⁷¹Ga and 122 for ⁶⁷Zn, in mb (Pyykkö, Mol. Phys. 116, 1328, 2018), the last good to 8%. The cores are frozen, so their polarisation is left out. The atoms described are any H, any hydroxyl's O, the nearest metal to any H on metal and, where electrons are trapped, the nearby metal or pair of metals whose spheres gain most s electrons in r²SCAN. Beside an H, those must also match the metals that hold the electrons in our DFT code. If that leaves no O or no metal, the most changed one is added, which is that within 4 Å whose 1s level the defect moves most, up or down. In, Ga and Zn count as bonded to O within 2.65, 2.35 and 2.5 Å, and to H within 2.45, 2.2 and 2.25, and H to O within 1.3.", "film's_making": "The film is modelled by 8 cubic, periodic and stoichiometric cells of 174 atoms, with no surface and no hydrogen of their own. A learned potential cooled each from a melt, at 10 K/ps from 1,900 to 700 K, at no pressure. r²SCAN relaxed the cells to zero pressure, though a cube keeps a shear stress of about 1 GPa, and aged them: it put a vacancy (neutral, and +2) or a proton at each O, or a hydride beside each metal atom, relaxed, undid that and relaxed again, and kept any form that was over 0.04 eV lower with no O–O or metal–metal bond. A wider search can still find lower ones. A sputtered or ALD film isn't made so, and its structure may differ.", "known_errors": "Against PySCF's r²SCAN with all electrons in 11 small molecules, the gradients at In, Ga and Zn were on average 10 to 12% too small with the usual potentials, and 2 to 4% with semicore ones, which free the next s and p shells. With either they were about 4% too small at O, and 3% too large at H. In four cells of amorphous InGaZnO₄, semicore potentials raised In's by 10%, Ga's by 9% and Zn's by 4%. No value here is corrected for that. In five defects' cells with the usual potentials, a cutoff of 600 eV or four k-points moved an element's in r²SCAN by under 1% on average. No larger cell was tried, and no second code has repeated a film.", "lab_check": "Against seven measured couplings of Zn, Ga and O in crystalline oxides and hydroxides, r²SCAN's median miss was 20%, which misses our bar of 15%, LAK's 20% and HSE06's 18%. r²SCAN's were 20 to 26% too small at three Ga, 43% at the one Zn, and up to 17% too large at three O. With semicore potentials, which we tried afterwards, its median miss was 18%. We found none at In or H, or in a film.", "series": "Quadrupole couplings: added H atoms in amorphous In–Ga–Zn oxide (In:Ga:Zn = 1:4:1)", "cell": {"name": "cell 5, site 136", "atoms_with_no_defect": "In12 Ga48 Zn12 O102", "side_Å": 12.86, "film's_density_g/cm³": 5.53}, "charge": "−1", "hydrogen_is": "a hydroxyl", "atoms_within_4_Å_of_the_defect_or_described_below,_by_their_numbers_in_this_cell,_xyz_in_Å": "H 174: 0.00 0.00 0.00; O 137: 0.38 0.87 0.19; O 106: -0.19 -1.20 1.98; O 136: -1.26 -1.88 -0.64; In 1: 1.32 0.33 2.00; O 123: -1.43 1.00 -1.70; Ga 57: -1.23 2.18 -0.04; O 93: -2.04 0.92 1.28; Ga 41: -1.54 -0.80 -2.11; In 9: 0.95 1.46 -2.14; In 11: -2.16 -1.23 1.19; O 139: 3.01 -0.13 0.95; O 155: 0.29 3.08 -0.95; Ga 54: 2.27 -0.73 -2.25; O 111: -0.26 -1.43 -3.26; O 148: 2.46 -2.30 -1.25; Ga 12: -1.42 1.36 3.01; O 91: 0.36 1.91 3.02; Ga 14: 0.34 -2.96 2.22; Zn 68: 3.09 -2.06 0.57; Ga 27: -0.90 -3.71 -0.87", "about_this_form": ["Its H is bonded as at charge +1, and metals nearby trap the two further electrons. Except in Ga-rich films with no In, such forms nearly always lie over their site's form at +1 in HSE06, even with the Fermi level at the conduction edge.", "The film doesn't go back once this defect is undone, so its changes include a lasting rearrangement."], "nuclei": [{"nucleus": "²H of atom 174", "is": "a hydroxyl's H", "neighbours_(and_how_many_O_each_metal_has)": "nearest O at 0.969 and 2.32 Å; its O has Ga at 2.08 Å (6 O), In at 2.11 Å (5 O), In at 2.46 Å (5 O)", "C_Q_MHz": {"r²SCAN": 0.287, "LAK": 0.286, "HSE06": 0.289}, "η": {"r²SCAN": 0.05, "LAK": 0.05, "HSE06": 0.05}}, {"nucleus": "¹⁷O of atom 137", "is": "a hydroxyl's O", "neighbours_(and_how_many_O_each_metal_has)": "Ga at 2.08 Å (6 O), In at 2.11 Å (5 O), In at 2.46 Å (5 O); H at 0.969 Å", "from_the_defect_Å": 0.97, "in_the_perfect_film": "Ga at 1.84 Å (4 O), In at 2.09 Å (5 O), In at 2.27 Å (5 O)", "moved_from_there_Å": 1.27, "in_the_perfect_film_in_r²SCAN": {"C_Q_MHz": 5.67, "η": 0.25}, "C_Q_MHz": {"r²SCAN": -6.78, "LAK": -7.19, "HSE06": -6.72}, "η": {"r²SCAN": 0.63, "LAK": 0.56, "HSE06": 0.67}}, {"nucleus": "⁷¹Ga of atom 54", "is": "a metal with a share of the trapped electrons", "neighbours": "O at 1.87, 1.93 and 2.01 Å; nearest metal In at 2.56 Å", "from_the_defect_Å": 3.28, "in_the_perfect_film": "O at 1.78, 1.84, 1.86 and 1.87 Å; nearest metal In at 2.97 Å", "moved_from_there_Å": 1.65, "s_electrons_gained_in_r²SCAN": 0.13, "in_the_perfect_film_in_r²SCAN": {"C_Q_MHz": -21.1, "η": 0.59}, "C_Q_MHz": {"r²SCAN": -30.5, "LAK": -32.2, "HSE06": -31.5}, "η": {"r²SCAN": 0.11, "LAK": 0.09, "HSE06": 0.1}}, {"nucleus": "¹¹⁵In of atom 9", "is": "a metal with a share of the trapped electrons", "neighbours": "O at 2.11, 2.17, 2.24, 2.46 and 2.46 Å; nearest metal Ga at 2.56 Å", "from_the_defect_Å": 2.75, "in_the_perfect_film": "O at 2.08, 2.09, 2.14, 2.24 and 2.29 Å; nearest metal Ga at 3.12 Å", "moved_from_there_Å": 0.26, "s_electrons_gained_in_r²SCAN": 0.11, "in_the_perfect_film_in_r²SCAN": {"C_Q_MHz": -266, "η": 0.23}, "C_Q_MHz": {"r²SCAN": -314, "LAK": -324, "HSE06": -334}, "η": {"r²SCAN": 0.53, "LAK": 0.52, "HSE06": 0.53}}], "other_atoms_within_4_Å": {"columns": "the atom (and its neighbours), its distance from the defect in Å, C_Q in MHz in the perfect film in r²SCAN, the same here in r²SCAN, LAK and HSE06, and η here in r²SCAN", "rows": ["O 106 (In2GaZn) 2.32 3.62 3.62 3.35 3.80 0.56", "O 136 (InGa2) 2.35 5.71 4.82 4.46 5.05 0.50", "In 1 (5 O) 2.42 -162 235 231 246 0.36", "O 123 (InGa2Zn) 2.44 -4.14 -4.74 -4.54 -4.89 0.14", "Ga 57 (6 O, was 5 O) 2.50 -11.4 12.1 12.2 12.4 0.51", "O 93 (InGa2) 2.58 4.40 5.53 5.31 5.64 0.41", "Ga 41 (4 O) 2.73 9.8 -8.4 -8.5 -8.9 0.42", "In 11 (5 O) 2.76 -189 -182 -180 -190 0.77", "O 139 (InGaZn, was InGa2) 3.16 5.15 5.70 5.38 5.84 0.21", "O 155 (InGa2) 3.23 5.72 6.71 6.25 6.93 0.39", "O 111 (Ga2Zn) 3.57 -4.72 4.70 4.54 4.82 0.88", "O 148 (Ga2Zn) 3.59 5.15 5.68 5.39 5.80 0.39", "Ga 12 (4 O) 3.60 17.6 16.4 16.3 16.6 0.05", "O 91 (In2Ga) 3.60 6.94 6.82 6.44 7.03 0.28", "Ga 14 (4 O) 3.72 -12.8 -12.4 -12.3 -13.0 0.60", "Zn 68 (4 O, was 5 O) 3.76 -21.4 13.1 13.2 13.3 0.42", "Ga 27 (4 O) 3.91 -23.9 22.0 22.0 22.9 0.86"]}, "run_times": ["r²SCAN ground state, with core levels and field gradients, in VASP, 2 runs (174 to 175 atoms): 490 to 625 s each on 16 vCPUs (Intel Xeon).", "LAK ground state, with core levels and field gradients, in VASP (175 atoms): 982 s on 16 vCPUs (AMD EPYC).", "HSE06 ground state, with core levels and field gradients, in VASP (175 atoms): 4,580 s on 16 vCPUs (AMD EPYC)."]}